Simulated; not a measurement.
{"formula": "Zn2GaPN4", "space_group": "I-4", "property": "doping limits", "method": {"name": "r²SCAN supercells of the charged native defects, at one k-point, corrected for their size, and set against HSE06's band edges", "program": "VASP 6.6.1, with our DFT code for the band edges and the permittivity, and pydefect 0.10.1 for the correction", "known_error": "Where two crystals' limits differed by 0.75 eV or more, the one with the lower value had reached the higher measured carrier density in 26 of 26 p-type pairs, mostly against three oxides, and 36 of 47 n-type ones, and in wide gaps the limits can be too hopeful by 0.7 eV or more."}, "notes": ["The limits are from vacancies of Zn, Ga, P and N; the vacancy of a whole PN₄ ion; interstitial Zn, Ga, P and N; the antisites N on Zn, N on Ga, Zn on N, Ga on N, Ga on Zn, P on Zn, P on Ga, Zn on Ga, Zn on P and Ga on P. Net charges are in brackets, with any spin. With its electrons paired, each is taken at its usual charges, or, if it has none, at growing charges of both signs, up to one that is too great for it, and beyond 4 only as far as its ions' full charges lead. Unpaired electrons are tried where one of those states has a level for them. A listed state needn't be the defect's stable one anywhere in the gap, and at a high charge may include carriers that the host traps beside it. No molecular ion was calculated as an interstitial. The supercell has 80 atoms, and its images lie 9.6 Å apart. There, at one mean-value k-point, away from Γ, VASP relaxed 138 defect structures with PBEsol, and then, with r²SCAN, each defect's best at each charge that it held. A relaxation stops, often at its first step in the second functional, once it is predicted to gain under 4 meV more in the first or 8 meV in the second, and that gain is counted. One that runs out of steps may have up to 50 meV left. The size correction (after Kumagai and Oba) uses a static permittivity of 9.9 to 10.0 by axis.", "A limit is the Fermi level at which the first of these native defects costs nothing, and says nothing of whether a dopant dissolves or is shallow.", "The remaining notes are on the crystal's structure and ground state.", "The gap in r²SCAN is typically 20 to 30% too narrow, by our tests."], "caution": "The crystal's structure or ground state is in some doubt; see the notes after the results.", "structure": {"cell": {"a": 4.471, "c": 8.479}, "sites": [["Zn", "2a", 0, 0, 0], ["Zn", "2c", 0, 0.5, 0.25], ["Ga", "2b", 0, 0, 0.5], ["P", "2d", 0, 0.5, 0.75], ["N", "8g", 0.2047, 0.7216, 0.6363]], "relaxed_in": "r²SCAN", "starting_structure": "a calculated one from the Alexandria database"}, "values": {"host_band_gap_eV": 3.88, "p_type_limit_above_valence_band_eV": 1.94, "n_type_limit_below_conduction_band_eV": 1.02, "growth_for_these_limits": "the one that needs the least gas"}, "ground_state": {"method": "r²SCAN", "program": "our DFT code", "energy_above_hull_meV_per_atom": 12, "magnetic_order": "none"}, "notes_on_the_results": {"notes": ["Aligned by the mean electrostatic potential, HSE06's valence-band top lies 0.68 eV below r²SCAN's, and its conduction-band bottom 0.31 eV above r²SCAN's, whose gap is 2.89 eV with the supercell's settings. The chemical potentials are bounded by the crystal's competing phases, calculated in our DFT code with r²SCAN at 0 K, and by N₂ at 1000 K and 1 bar, with free energies from CODATA and the NIST-JANAF tables. Any lower form of its own formula is ignored.", "p-type limit: 1.94 eV, counted from the valence-band top into the gap. With the Fermi level there, Ga on Zn (+) costs nothing. This is with chemical potentials, counted from the elements at 0 K, of 0.00 eV for Zn, −0.38 eV for Ga, −0.69 eV for P and −0.92 eV for N, in equilibrium with elemental Zn, solid GaN from the Materials Project and solid Zn₃P₂ from the Materials Project. By these energies the crystal can't form from N₂ at 1000 K and 1 bar (−1.03 eV for N), so the growth that needs the least of that gas is taken, whether or not it is the best. For p-type doping it is usually the worst.", "In that growth, with the Fermi level at the valence-band top, the formation energies, in the order in which the donors would pin it, are −1.94 eV for Ga on Zn (+), −2.44 eV for P on Ga (2+), −2.40 eV for P on Zn (3+), −0.74 eV for the N vacancy (3+), −0.17 eV for the N vacancy (2+, spin 1/2), 0.33 eV for Zn on N (3+), 0.93 eV for Ga on N (4+), 1.60 eV for the PN₄ vacancy (6+, spin 1/2), 1.92 eV for the PN₄ vacancy (7+), 1.44 eV for interstitial P (5+), 0.36 eV for the N vacancy (+), 1.07 eV for interstitial Ga (3+), 0.76 eV for interstitial Zn (2+), 1.62 eV for Ga on N (3+, spin 1/2), 3.00 eV for Zn on N (5+), 2.44 eV for interstitial P (4+, spin 1/2), 1.60 eV for Zn on N (2+, spin 1/2), 3.21 eV for interstitial N (3+), 2.30 eV for Ga on N (2+), 2.59 eV for interstitial Ga (2+, spin 1/2), 3.01 eV for interstitial N (2+, spin 1/2), 5.94 eV for N on Zn (3+), 6.12 eV for N on Ga (3+, spin 1/2), 5.46 eV for N on Zn (2+, spin 1/2), 3.14 eV for Zn on N (+), 6.37 eV for N on Ga (2+), 3.92 eV for Ga on N (+, spin 1/2), 3.98 eV for interstitial Zn (+, spin 1/2), 4.11 eV for interstitial N (+), 4.57 eV for interstitial Ga (+), 5.95 eV for N on Zn (+) and 7.03 eV for N on Ga (+, spin 1/2). Where a defect costs more at a greater charge, by these energies it never takes that charge with the Fermi level in the gap. Ga on Zn (+) has 4 N at 1.95 Å, where Zn had 4 N at 2.02 Å.", "n-type limit: 1.02 eV, counted from the conduction-band bottom into the gap. With the Fermi level there, Zn on Ga (−) costs nothing. This is in the same growth.", "In that growth, with the Fermi level at the conduction-band bottom, the formation energies, in the order in which the acceptors would pin it, are −1.02 eV for Zn on Ga (−), −0.56 eV for the Zn vacancy (2−), −0.09 eV for Ga on P (2−), 0.64 eV for the Ga vacancy (3−), 1.29 eV for Zn on P (3−), 2.29 eV for the Ga vacancy (2−, spin 1/2), 3.46 eV for the N vacancy (3−), 2.57 eV for the N vacancy (2−, spin 1/2), 2.59 eV for Zn on P (2−, spin 1/2), 7.33 eV for the P vacancy (5−), 4.42 eV for N on Zn (3−), 6.72 eV for N on Ga (4−), 6.85 eV for the P vacancy (4−, spin 1/2), 5.73 eV for interstitial N (3−), 2.03 eV for the N vacancy (−), 6.40 eV for N on Ga (3−, spin 1/2), 6.64 eV for Zn on N (3−), 2.39 eV for Ga on P (−, spin 1/2), 4.91 eV for N on Zn (2−, spin 1/2), 2.62 eV for the Zn vacancy (−, spin 1/2), 5.28 eV for Ga on N (2−), 5.74 eV for interstitial N (2−, spin 1/2), 5.82 eV for Zn on N (2−, spin 1/2), 6.35 eV for N on Ga (2−), 4.60 eV for interstitial N (−), 5.38 eV for Ga on N (−, spin 1/2), 5.59 eV for Zn on N (−), 5.67 eV for N on Zn (−) and 6.86 eV for N on Ga (−, spin 1/2). Where a defect costs more at a greater charge, by these energies it never takes that charge with the Fermi level in the gap. Zn on Ga (−) has 4 N at 2.00 Å, where Ga had 4 N at 1.93 Å.", "HSE06 often falls short in a gap this wide. DD-RSH-CAM, a hybrid whose exact exchange follows the crystal's screening in r²SCAN, puts the band edges 4.5 eV apart, by our DFT code and without spin–orbit coupling. With its edges in place of HSE06's, the same defects would give a p-type limit of 2.42 eV and an n-type limit of 1.12 eV. In our tests on four oxides and nitrides, published n-type limits lay within about 0.2 eV of DD-RSH-CAM's, and three p-type ones between the two hybrids'.", "N on Ga (4+), Zn on N (4+), Ga on N (6+) and Ga on N (5+) are left out, since each doesn't hold that charge here, and takes electrons from the valence band or from distant atoms. N on Zn (5−), N on Zn (4−), N on Ga (6−), N on Ga (5−), Ga on N (4−), Ga on N (3−), Ga on Zn (−), Ga on P (4−) and Ga on P (3−) are left out, since each doesn't hold that charge here, and gives electrons to the conduction band or to distant atoms. Whether a defect holds a charge was tested only in PBEsol or r²SCAN, so a state that is left out might be held with the Fermi level between r²SCAN's band edge and HSE06's. A hole or an electron in a wide orbital that is made of a band's own states is taken to move with that band's edge from r²SCAN to HSE06. The formation energies above include that change, which is 1.36 eV for Zn on N (5+) and 0.68 eV for the Zn vacancy (−, spin 1/2).", "The remaining notes are on the crystal's structure and ground state.", "The crystal lies 12 meV per atom above another structure of this formula, one from our own calculations in space group Pc."]}, "run_times": {"this_property": ["Our DFT code, r²SCAN single point (8 atoms, 5×5×5 k-mesh): 6 s on 4 vCPUs (AMD EPYC).", "Our DFT code, HSE06 single point with band energies (8 atoms, 5×5×5 k-mesh, bands at 3 k-points): 32 s on 16 vCPUs (AMD EPYC).", "Our DFT code, r²SCAN single point with band energies (8 atoms, 245 k-points, bands at 4 k-points): 9 s on 4 vCPUs (AMD EPYC).", "Our DFT code, r²SCAN DFPT Γ-point phonons, permittivity and Born charges with their ground state (8 atoms, 5×5×5 k-mesh, further k-points of its own for the field's response): 9 s on 16 vCPUs (AMD EPYC).", "pydefect, finite-size charge corrections, 200 runs: 2 to 3 s each on 4 vCPUs (AMD EPYC), summing to 8.1 min.", "Our DFT code, r²SCAN DFPT permittivity and Born charges with their ground state (8 atoms, 5×5×5 k-mesh, further k-points of its own for the field's response): 16 s on 4 vCPUs (AMD EPYC).", "Our DFT code, RPA@r²SCAN dielectric matrix at one q-point with its ground state (8 atoms, 9 k-points, 761 empty bands, 150 eV screening cutoff): 13 s on 4 vCPUs (AMD EPYC).", "Our DFT code, DD-RSH-CAM single point (8 atoms, 5×5×5 k-mesh): 21 s on 16 vCPUs (AMD EPYC).", "Our DFT code, DD-RSH-CAM's screened stand-in single point with band energies (8 atoms, 5×5×5 k-mesh, bands at 3 k-points): 29 s on 16 vCPUs (AMD EPYC).", "Its runs, timed or not, include those on the perfect crystal, and any on an element, but not those behind its hull of competing phases."]}}